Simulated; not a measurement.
{"material": "amorphous SiO₂/largely crystalline HfO₂ with an oxide layer of 50% Al and 50% P", "family": "dipole layers between amorphous silica and largely crystalline hafnia", "design": {"dopant": "P", "codopant": "Al", "share": 50}, "added_cations_1e14_per_cm2": {"Al": 3.63, "P": 3.63}, "method": "Learned potentials made this structure. NEP89 quenched the two films, and PET-MAD relaxed them, and then, with every mass set to 25 u, melted the middle of the stack at 5000 K, held it at 3200 K for 4.5 ps, cooled it to 1400 K in 9 ps and then to 100 K, and relaxed it. r²SCAN at 500 eV (PAW, Γ point, dipole correction) then relaxed it for up to 12 steps, towards 0.12 eV/Å. Atoms tagged 0 stayed where the potentials put them, and those tagged 2 moved as one body. The undoped stacks' and crystalline oxides' values were calculated beforehand in the DFT code, with the same PAW files. A threshold shift is the vacuum step of a blank, which is the same stack with a layer of HfO₂, less this stack's. In trials with P alone, no chain of bonds joined the silica to the hafnia in 3 of 16 cells. The shift of such a cell is that of two separate faces with the oxide between them, and not of a bonded gate stack.", "check_against_measurements": "This method missed its check: for six elements, differences between mean shifts were 0.32 V off, where 0.25 was allowed and predicting no change gives 0.44. That supports a large change's direction, and not its size. The other quantities are unchecked. Measured with Al alone, in other stacks: +40 mV for each 10¹⁴/cm² (Suarez-Segovia et al., IEEE Electron Device Letters), and +0.12 V for 0.56 nm of its oxide (Zheng et al., IEEE Transactions on Electron Devices, 2022). No measured shift was compared for P.", "limits": "There is no silicon channel, gate metal or fixed charge, and the layer was put at the interface by hand. The potentials have no explicit long-range electrostatics. PET-MAD's energies favour large dipoles more than r²SCAN's do, so it probably exaggerates differences between layers. The slab's free faces can set its gap. The melt's height is fixed by an assumed volume for each oxide, which the added thickness mostly repeats.", "note": "This is one small glass. Its step scatters from glass to glass by 0.6 to 1.2 V, depending on the layer, so only the mean of many is a prediction. A state's shares are as the DFT code divides it among the atoms, and another division would give other shares.", "zero_of_the_shifts": "The blank only adds HfO₂ to HfO₂, which should shift nothing, yet its vacuum step lies 0.26 ± 0.05 V from that of the stack with no layer, for an unknown cause. So the zero of these shifts is unsure by about that much, and those from the blank were mostly more negative than the measured ones. This layer's mean shift is negative from the blank and positive from the stack with no layer, so the calculation doesn't show which way it moves a threshold.", "threshold_shift_of_all_cells_V": {"mean": -0.025, "standard_error": 0.11, "cells": 124, "mean_from_the_stack_with_no_layer": 0.246}, "r2SCAN": {"vacuum_step_hafnia_less_silica_eV": -0.382, "slab_gap_eV": 4.437, "highest_filled_state_shares": {"Si": 0.0, "O": 0.95, "Hf": 0.05, "P": 0.0, "Al": 0.0}, "lowest_empty_state_shares": {"Si": 0.0, "O": 0.4, "Hf": 0.6, "P": 0.0, "Al": 0.0}, "threshold_shift_V": -1.145, "largest_force_left_eV_per_angstrom": 0.071, "dopants": {"Al": {"effective_coordination_number": 3.85, "oxygen_bond_angstrom": 1.777, "share_of_its_oxygens_on_Si": 0.23, "share_of_its_oxygens_on_Hf": 0.46}, "P": {"effective_coordination_number": 3.89, "oxygen_bond_angstrom": 1.535, "share_of_its_oxygens_on_Si": 0.13, "share_of_its_oxygens_on_Hf": 0.53}}, "Si_O_Si_bridges": 46, "oxygens_on_one_Si": 4, "O_O_bonds": 0}, "structure_from_the_learned_potentials": {"cell_angstrom": [10.5, 10.5, 30.0], "elements": "Si Si O O Si O Si O Si Si O O O O O O Si O O Si O O Si O O O O O Si O O O O Si O O Si Si O O Si O Si Si O O Si Si O O O O O O Si O O O O O O O Si O O Si O Si Si O O Si O O O Hf Hf O Hf Hf O Hf Hf O O O O O O Hf O O O O O O O O O Hf Hf O O O Hf Hf O O O Hf O O O O Hf O Hf O O Hf Hf O Hf Hf Hf Hf O O O O O Hf O Hf O O O O O Hf O O O Hf O O O P P Al O O Al O O O P P Al O O O O O Al O O O", "tags": "101011110001111000100001101100000001100111100011101010011100011000010001112212221112122122111221222121121112122221211122121121211122221121211122111111111111111111111111", "positions_angstrom": [[0.573, 3.91, 11.941], [3.743, 7.962, 6.428], [8.719, 8.999, 14.415], [6.683, 7.696, 8.324], [9.588, 6.463, 11.61], [1.319, 7.953, 9.679], [6.467, 10.109, 12.36], [2.705, 5.619, 9.493], [7.82, 4.75, 7.482], [2.595, 2.684, 7.758], [5.491, 1.182, 6.595], [5.414, 2.454, 17.461], [2.174, 3.825, 11.735], [5.171, 0.37, 13.053], [6.168, 10.119, 10.75], [7.615, 5.301, 9.0], [2.109, 6.927, 8.738], [10.08, 1.79, 8.594], [6.171, 6.778, 10.75], [6.416, 6.373, 9.208], [4.412, 10.348, 8.557], [3.906, 3.559, 8.077], [4.159, 0.345, 7.021], [7.829, 0.347, 12.845], [6.524, 8.543, 12.712], [9.396, 4.462, 7.318], [4.395, 2.928, 12.879], [4.185, 1.262, 10.809], [6.806, 7.455, 6.712], [1.114, 6.364, 7.606], [6.284, 1.548, 9.091], [2.072, 2.208, 9.194], [2.573, 7.153, 5.576], [4.028, 4.717, 9.198], [5.128, 5.672, 8.545], [0.005, 3.46, 10.49], [10.208, 7.744, 9.726], [6.64, 1.864, 7.526], [7.368, 5.939, 6.456], [2.498, 1.026, 12.864], [0.891, 1.164, 12.545], [0.039, 5.371, 12.385], [9.023, 10.483, 13.933], [9.496, 8.738, 6.784], [3.752, 9.564, 6.128], [1.523, 3.654, 7.085], [4.02, 1.303, 12.419], [0.574, 2.102, 9.796], [4.526, 4.208, 10.65], [0.493, 5.216, 5.389], [8.177, 6.373, 12.349], [6.892, 3.44, 7.249], [0.321, 2.663, 12.97], [9.544, 8.254, 8.345], [1.056, 6.641, 6.014], [9.834, 6.165, 10.009], [9.812, 8.109, 11.302], [0.661, 0.97, 10.946], [3.296, 7.754, 7.993], [2.926, 1.389, 6.867], [8.011, 1.134, 7.128], [0.02, 0.059, 13.285], [3.683, 4.189, 12.015], [10.473, 7.84, 5.831], [5.292, 7.533, 6.096], [9.605, 1.288, 7.1], [10.063, 10.273, 6.719], [5.242, 0.536, 9.79], [0.107, 3.94, 6.38], [7.954, 8.522, 6.242], [10.096, 2.412, 5.992], [6.703, 7.02, 12.264], [0.906, 3.948, 19.11], [8.393, 9.304, 20.63], [1.907, 4.033, 22.794], [8.627, 0.532, 24.176], [7.189, 2.121, 18.766], [4.625, 7.538, 22.601], [3.38, 0.534, 24.186], [6.041, 2.284, 23.076], [6.109, 7.225, 19.019], [0.87, 7.873, 17.07], [1.81, 2.186, 19.213], [9.878, 4.037, 22.59], [0.602, 2.152, 20.957], [9.876, 0.535, 22.594], [4.676, 2.288, 24.552], [5.52, 9.295, 20.95], [4.626, 0.538, 22.598], [0.794, 5.784, 23.076], [8.66, 2.442, 20.159], [7.196, 9.043, 16.881], [8.629, 5.661, 20.45], [9.875, 7.536, 22.591], [1.906, 7.536, 22.796], [3.063, 0.183, 19.158], [9.924, 2.287, 24.55], [7.484, 9.285, 24.6], [7.484, 5.78, 24.605], [7.028, 9.133, 18.808], [6.041, 9.284, 23.078], [7.436, 5.793, 16.637], [2.873, 2.35, 17.451], [2.233, 2.285, 24.611], [9.702, 7.692, 20.443], [9.696, 0.432, 20.393], [3.583, 4.808, 19.291], [2.234, 9.285, 24.611], [0.429, 9.374, 20.929], [3.378, 7.535, 24.188], [7.156, 0.534, 22.784], [4.626, 4.042, 22.6], [1.906, 0.535, 22.798], [2.872, 7.32, 20.077], [0.793, 2.284, 23.08], [3.448, 2.342, 20.434], [7.483, 5.848, 18.782], [5.632, 5.768, 21.043], [9.925, 9.281, 24.55], [8.63, 7.531, 24.177], [9.893, 4.064, 20.496], [7.483, 2.282, 24.599], [4.666, 0.672, 20.523], [4.708, 7.499, 20.436], [0.792, 9.284, 23.079], [1.896, 5.85, 19.152], [7.156, 4.035, 22.786], [1.869, 6.228, 17.192], [5.942, 2.213, 20.939], [0.309, 0.988, 18.543], [7.153, 7.532, 22.792], [3.378, 4.034, 24.187], [9.925, 5.782, 24.547], [8.629, 4.032, 24.175], [0.631, 5.791, 20.934], [6.003, 0.504, 19.058], [4.676, 5.785, 24.562], [6.921, 2.928, 14.623], [2.233, 5.785, 24.607], [4.887, 3.984, 20.432], [0.546, 7.568, 18.918], [8.529, 7.655, 18.75], [4.678, 9.287, 24.557], [6.039, 5.782, 23.083], [5.914, 6.141, 13.368], [9.225, 4.366, 15.455], [4.201, 0.29, 16.9], [8.932, 5.472, 16.466], [4.175, 1.888, 16.82], [5.285, 3.258, 14.574], [4.565, 8.866, 18.451], [3.972, 7.315, 14.645], [9.511, 0.656, 17.262], [9.982, 9.469, 16.746], [8.457, 2.27, 17.191], [9.597, 6.884, 16.074], [4.509, 6.081, 14.094], [3.527, 9.813, 17.946], [8.374, 2.735, 15.473], [9.362, 5.106, 17.896], [4.658, 4.837, 14.976], [3.626, 5.555, 12.855], [6.536, 4.057, 19.14], [4.171, 2.139, 15.326], [8.607, 8.522, 16.062], [9.11, 1.099, 15.169], [2.354, 9.227, 17.205], [8.436, 0.272, 18.659]]}, "structure_after_r2SCAN": {"cell_angstrom": [10.5, 10.5, 30.0], "elements": "Si Si O O Si O Si O Si Si O O O O O O Si O O Si O O Si O O O O O Si O O O O Si O O Si Si O O Si O Si Si O O Si Si O O O O O O Si O O O O O O O Si O O Si O Si Si O O Si O O O Hf Hf O Hf Hf O Hf Hf O O O O O O Hf O O O O O O O O O Hf Hf O O O Hf Hf O O O Hf O O O O Hf O Hf O O Hf Hf O Hf Hf Hf Hf O O O O O Hf O Hf O O O O O Hf O O O Hf O O O P P Al O O Al O O O P P Al O O O O O Al O O O", "tags": "101011110001111000100001101100000001100111100011101010011100011000010001112212221112122122111221222121121112122221211122121121211122221121211122111111111111111111111111", "positions_angstrom": [[0.576, 3.832, 11.971], [3.743, 7.962, 6.428], [8.68, 8.743, 14.382], [6.683, 7.696, 8.324], [9.601, 6.386, 11.576], [1.316, 7.954, 9.671], [6.408, 9.968, 12.35], [2.707, 5.62, 9.49], [7.82, 4.75, 7.482], [2.595, 2.684, 7.758], [5.491, 1.182, 6.595], [5.161, 1.986, 17.52], [2.174, 3.76, 11.768], [5.091, 0.2, 13.026], [6.166, 10.061, 10.73], [7.615, 5.301, 9.0], [2.109, 6.927, 8.738], [10.08, 1.79, 8.594], [6.135, 6.697, 10.758], [6.416, 6.373, 9.208], [4.412, 10.348, 8.557], [3.906, 3.559, 8.077], [4.159, 0.345, 7.021], [7.781, 0.156, 12.857], [6.439, 8.401, 12.695], [9.396, 4.462, 7.318], [4.34, 2.764, 12.904], [4.174, 1.204, 10.799], [6.806, 7.455, 6.712], [1.114, 6.364, 7.606], [6.284, 1.548, 9.091], [2.072, 2.208, 9.194], [2.573, 7.153, 5.576], [4.028, 4.717, 9.198], [5.128, 5.672, 8.545], [0.011, 3.414, 10.511], [10.21, 7.712, 9.718], [6.64, 1.864, 7.526], [7.368, 5.939, 6.456], [2.434, 0.876, 12.817], [0.825, 1.05, 12.533], [0.047, 5.311, 12.377], [8.967, 10.251, 13.941], [9.496, 8.738, 6.784], [3.752, 9.564, 6.128], [1.523, 3.654, 7.085], [3.96, 1.163, 12.402], [0.577, 2.069, 9.803], [4.5, 4.142, 10.642], [0.493, 5.216, 5.389], [8.175, 6.266, 12.273], [6.892, 3.44, 7.249], [0.306, 2.562, 12.968], [9.544, 8.254, 8.345], [1.056, 6.641, 6.014], [9.883, 6.116, 9.97], [9.799, 8.04, 11.293], [0.621, 0.904, 10.92], [3.296, 7.754, 7.993], [2.926, 1.389, 6.867], [8.011, 1.134, 7.128], [-0.054, -0.065, 13.257], [3.699, 4.066, 12.037], [10.473, 7.84, 5.831], [5.292, 7.533, 6.096], [9.605, 1.288, 7.1], [10.063, 10.273, 6.719], [5.254, 0.514, 9.79], [0.107, 3.94, 6.38], [7.954, 8.522, 6.242], [10.096, 2.412, 5.992], [6.686, 6.881, 12.277], [0.62, 3.473, 19.167], [8.11, 8.84, 20.696], [1.628, 3.535, 22.866], [8.347, 0.034, 24.248], [6.914, 1.641, 18.857], [4.346, 7.04, 22.672], [3.1, 0.036, 24.257], [5.761, 1.786, 23.147], [5.82, 6.754, 19.07], [0.565, 7.446, 17.178], [1.56, 1.734, 19.289], [9.598, 3.538, 22.662], [0.35, 1.672, 21.03], [9.597, 0.037, 22.666], [4.396, 1.79, 24.624], [5.227, 8.8, 21.003], [4.346, 0.04, 22.67], [0.514, 5.286, 23.148], [8.394, 1.958, 20.243], [6.972, 8.587, 16.866], [8.356, 5.165, 20.505], [9.595, 7.038, 22.662], [1.627, 7.038, 22.867], [2.813, -0.258, 19.164], [9.645, 1.789, 24.622], [7.205, 8.787, 24.671], [7.204, 5.282, 24.676], [6.747, 8.652, 18.798], [5.761, 8.786, 23.15], [7.157, 5.318, 16.709], [2.61, 1.942, 17.499], [1.954, 1.787, 24.683], [9.4, 7.219, 20.526], [9.428, -0.053, 20.477], [3.285, 4.312, 19.377], [1.955, 8.787, 24.682], [0.152, 8.89, 21.0], [3.099, 7.036, 24.259], [6.876, 0.036, 22.856], [4.346, 3.544, 22.672], [1.626, 0.036, 22.869], [2.609, 6.844, 20.121], [0.514, 1.786, 23.151], [3.189, 1.848, 20.509], [7.194, 5.375, 18.854], [5.369, 5.276, 21.104], [9.646, 8.783, 24.622], [8.35, 7.033, 24.248], [9.628, 3.577, 20.576], [7.203, 1.784, 24.671], [4.398, 0.173, 20.581], [4.436, 7.0, 20.511], [0.513, 8.786, 23.15], [1.613, 5.381, 19.209], [6.877, 3.536, 22.857], [1.57, 5.807, 17.252], [5.671, 1.714, 20.995], [0.06, 0.532, 18.636], [6.873, 7.034, 22.864], [3.099, 3.536, 24.258], [9.645, 5.284, 24.619], [8.349, 3.534, 24.247], [0.366, 5.295, 21.003], [5.736, 0.021, 19.112], [4.396, 5.287, 24.634], [6.731, 2.489, 14.72], [1.953, 5.287, 24.678], [4.611, 3.496, 20.503], [0.258, 7.111, 19.015], [8.232, 7.186, 18.834], [4.398, 8.789, 24.628], [5.759, 5.284, 23.155], [6.003, 5.957, 13.418], [8.998, 3.984, 15.528], [3.885, -0.112, 16.868], [8.663, 5.085, 16.534], [3.906, 1.489, 16.853], [5.13, 2.947, 14.682], [4.313, 8.434, 18.407], [4.103, 7.097, 14.762], [9.279, 0.242, 17.377], [9.723, 9.079, 16.81], [8.217, 1.832, 17.285], [9.284, 6.509, 16.107], [4.599, 5.874, 14.161], [3.26, 9.384, 17.937], [8.18, 2.352, 15.585], [9.13, 4.739, 17.95], [4.702, 4.598, 14.999], [3.715, 5.416, 12.898], [6.26, 3.577, 19.213], [3.933, 1.861, 15.371], [8.395, 8.194, 16.004], [9.01, 0.791, 15.22], [2.067, 8.788, 17.232], [8.172, -0.198, 18.72]]}, "run_times": ["melt and quench of 2 cells with the learned potential PET-MAD, 64 runs (168 atoms): 2,604 to 7,128 s each on 4 vCPUs (AMD EPYC, Intel Xeon).", "r²SCAN relaxation, 127 runs (168 atoms): 114 to 1,436 s each on 16 vCPUs (AMD EPYC, Intel Xeon).", "HSE06 single point, 4 runs (168 atoms): 409 to 771 s each on 16 vCPUs (AMD EPYC, Intel Xeon)."]}